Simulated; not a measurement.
{"title": "Ge₂H₆(g) → Ge₂H₅* + H*, at the two atoms of one dimer (bare Si and bare Ge) on otherwise H-covered Si(001)-2×1", "sort": "dissociative adsorption", "process": "epitaxy on Si from the vapour, or its doping, pretreatment or contamination", "equation": "Ge₂H₆(g) → Ge₂H₅* + H*", "surface": "H-covered Si(001)-2×1: rows of dimers, eight to a cell. Each dangling bond bears H, except at the reacting site. The site is the two atoms of one dimer (Si and Ge), which are bare. What it costs to uncover a site isn't counted. In the equation, * marks a group on the surface.", "molecules": ["digermane"], "series": [{"series": "dissociative adsorption, as the reaction changes (crystal: Si; face: (001)-2×1; cover of the other sites: H; at the two atoms of one dimer (bare Si and bare Ge))", "what_changes": "the reaction", "here": "Ge₂H₆(g) → Ge₂H₅* + H*"}, {"series": "dissociative adsorption, as the site's atoms change (reaction: Ge₂H₆(g) → Ge₂H₅* + H*; crystal: Si; face: (001)-2×1; cover of the other sites: H; site: the two atoms of one dimer)", "what_changes": "the site's atoms", "here": "at the two atoms of one dimer (bare Si and bare Ge)"}, {"series": "dissociative adsorption, as the cover of the other sites changes (reaction: Ge₂H₆(g) → Ge₂H₅* + H*; crystal: Si; face: (001)-2×1; at the two atoms of one dimer (bare Si and bare Ge))", "what_changes": "the cover of the other sites", "here": "H"}], "method": {"slab": "The slab has 7 atomic layers, and was built at the bulk's r²SCAN+rVV10 lattice constants. Its lowest two layers are held, as is the underside's ending of H. The top's reconstruction and cover were chosen, and weren't tested against others. For this record DFT relaxed all but the 64 held atoms of the slab's 158 (GeSi₁₁₁H₄₆), in a periodic cell of 15.37 by 15.37 Å at 90° (2.36 nm²) that is 27.5 Å high.", "dft": "Plane-wave PAW DFT in our DFT code, with a cutoff of 510 eV (around which the plane waves fade out), the single k-point (0.25, 0.25), Gaussian smearing of 0.02 eV and a dipole correction. Each gas is one molecule in a box, at the same cutoff. Structures were converged on r²SCAN+rVV10's own forces, to 0.03 eV/Å unless a doubt says otherwise, by our optimiser, in which a learned potential only chooses the next point. Each energy is then a single point with a search for lower electronic states, magnetic ones included. The values in HSE06-D3(BJ), rev-vdW-DF2, RPBE and ωB97M-V are such single points on r²SCAN+rVV10's structures, and not those methods' own minima or saddles. RPBE has no dispersion term, so can put a state that dispersion binds, as it does a large adsorbed molecule, far too high.", "search": "Paths were searched with the potential PET-MAD (PET-MAD-S 1.6, learned from r²SCAN without spin), with D3(BJ) added. From 2 choices of reacting atoms it relaxed 107 poses with the bonds half made, tried to climb from 18 of them to saddles, and drove the bonds from 10 other starts, and found 6 paths, repeats included. The choices were of these sorts: Ge₂H₅ goes to the Si atom and H to the Ge atom; Ge₂H₅ goes to the Ge atom and H to the Si atom. 4 of the lowest paths were then tried in DFT. The record gives one that runs downhill from the gas if there is one, and otherwise the lowest, preferring those without side reactions. Each saddle has a negative curvature in DFT, and was followed down on both sides. A lower path, or another reaction altogether, may exist. Any barrier between the gas and the path's start wasn't searched for in DFT.", "zero_point_terms": "They are harmonic, from the vibrations of 14 atoms at and around the reacting bonds, with all the others held. Each is for r²SCAN+rVV10's own states, and needn't suit a method whose value is between others.", "warnings": "The optimiser's points go through the program's interface for dynamics, which can warn of a trajectory's energy whenever the search jumps to an unrelated structure. A real change of electronic state at a given structure shows against its single point, and is then listed as a doubt."}, "known_errors": ["This sort of step missed our check against measurements. Against 3 measured activation energies of hydrides' and HCl's sticking on Si(001) and Ge(001), with zero-point terms added and the lowest of our mechanisms for each, r²SCAN+rVV10 was off by 0.33 eV on average (98% of their mean size), and too low in each. On the same structures the error was 0.26 eV (77%) in HSE06-D3(BJ), 0.21 eV (62%) in rev-vdW-DF2, 0.19 eV (57%) in RPBE. An apparent activation energy of sticking is only a rough measure of the saddle's energy from the gas.", "In 94 random steps of this kind, a second search with two to four times the tries found a path more than 0.1 eV lower, or one with no barrier, in 6, where barriers averaged 1.0 eV. Six slower ones hadn't ended, and neither search can find a mechanism that wasn't among its routes.", "On our structures, mostly of non-metals, VASP's single points repeated 133 of r²SCAN+rVV10's barriers to 0.008 eV on average (1% of their mean size), and 159 reaction energies to 0.012 eV (1%). A finer k-mesh moved such values by under 0.01 eV on average (under 1%), and by 0.17 eV at most.", "Energies are electronic ones, extrapolated to no smearing, with no zero-point, thermal or entropy terms and no spin–orbit coupling. They hold for this slab and coverage, and the slab's size wasn't varied for this case."], "reacting_bonds": {"site_and_mechanism": "Ge₂H₅ goes to the Ge atom and H to the Si atom", "bonds_to_form": ["Ge160–Ge12", "H161–Si11"], "bonds_to_break": ["Ge160–H161"]}, "outcome": "One saddle was found on the path.", "values": [{"quantity": "barrier", "definition": "The energy of the saddle less that of the path's start.", "eV": {"r²SCAN+rVV10": 0.29, "HSE06-D3(BJ)": 0.32, "rev-vdW-DF2": 0.32, "RPBE": 0.3, "ωB97M-V": 0.45}, "agreement": "The slab's 4 methods with dispersion span 0.16 eV, or 55% of r²SCAN+rVV10's value.", "zero_point_term_to_add_eV": {"r²SCAN+rVV10": -0.03}}, {"quantity": "saddle's energy from the gas", "definition": "The energy of the saddle less that of the reactants apart. It's negative where the saddle lies below the gas's level.", "eV": {"r²SCAN+rVV10": -0.26, "HSE06-D3(BJ)": -0.39, "rev-vdW-DF2": -0.19, "RPBE": 0.37, "ωB97M-V": -0.2}, "agreement": "The slab's 4 methods with dispersion agree on the sign, and span 0.20 eV, or 77% of r²SCAN+rVV10's value. RPBE, without dispersion, has the opposite sign to r²SCAN+rVV10.", "zero_point_term_to_add_eV": {"r²SCAN+rVV10": -0.01}}, {"quantity": "reverse barrier", "definition": "The energy of the saddle less that of the path's end.", "eV": {"r²SCAN+rVV10": 2.17, "HSE06-D3(BJ)": 2.21, "rev-vdW-DF2": 1.97, "RPBE": 1.82, "ωB97M-V": 2.4}, "agreement": "The slab's 4 methods with dispersion span 0.43 eV, or 20% of r²SCAN+rVV10's value.", "zero_point_term_to_add_eV": {"r²SCAN+rVV10": -0.06}}, {"quantity": "largest rise", "definition": "Each method's own largest rise from one state to a later one, between the reactants and the products, among the states that it calculated. In r²SCAN+rVV10 it's from the path's start to the saddle.", "eV": {"r²SCAN+rVV10": 0.29, "HSE06-D3(BJ)": 0.32, "rev-vdW-DF2": 0.32, "RPBE": 0.37, "ωB97M-V": 0.45}, "agreement": "The slab's 4 methods with dispersion span 0.16 eV, or 55% of r²SCAN+rVV10's value.", "zero_point_term_to_add_eV": {"r²SCAN+rVV10": -0.03}}, {"quantity": "adsorption energy", "definition": "The energy of the path's start less that of the reactants apart. It's negative where the gas binds, before it reacts. Only places near the reacting sites were searched.", "eV": {"r²SCAN+rVV10": -0.55, "HSE06-D3(BJ)": -0.71, "rev-vdW-DF2": -0.5, "RPBE": 0.07, "ωB97M-V": -0.65}, "agreement": "The slab's 4 methods with dispersion agree on the sign, and span 0.21 eV, or 38% of r²SCAN+rVV10's value. RPBE, without dispersion, has the opposite sign to r²SCAN+rVV10.", "zero_point_term_to_add_eV": {"r²SCAN+rVV10": 0.02}}, {"quantity": "reaction energy", "definition": "The energy of the path's end less that of the reactants apart. It's negative where the step releases energy. The product is the minimum in which this path ends, and may not be the lowest.", "eV": {"r²SCAN+rVV10": -2.42, "HSE06-D3(BJ)": -2.6, "rev-vdW-DF2": -2.15, "RPBE": -1.45, "ωB97M-V": -2.6}, "agreement": "The slab's 4 methods with dispersion agree on the sign, and span 0.45 eV, or 19% of r²SCAN+rVV10's value. RPBE, without dispersion, has the same sign as r²SCAN+rVV10.", "zero_point_term_to_add_eV": {"r²SCAN+rVV10": 0.05}}], "rate_constants": {"about": "log₁₀ of rates in s⁻¹ over one saddle at one site, by harmonic transition-state theory. Each takes its method's energies, and r²SCAN+rVV10's quantum vibrations of the atoms that the zero-point terms cover, with those under 50 cm⁻¹ raised to that. The spread is that of the methods with dispersion. It isn't the whole error, since tunnelling, other paths, anharmonic motion and the other atoms' entropy are left out. None is given where a barrier is too low for the theory, or from a molecule that the method binds by under 3kT. They haven't been checked against measurements, and aren't rates of growth or etching.", "tables": [{"of": "From the gas over the saddle. It's for a free site and an ideal gas at 1 Torr, and holds while adsorbed molecules mostly desorb again. None is given where they would mostly fill the site.", "rates": [{"celsius": 400, "log10_per_second": {"r²SCAN+rVV10": 2.9, "HSE06-D3(BJ)": 3.9, "rev-vdW-DF2": 2.4, "RPBE": -1.8, "ωB97M-V": 2.4}, "spread_in_decades": 1.5}, {"celsius": 600, "log10_per_second": {"r²SCAN+rVV10": 2.6, "HSE06-D3(BJ)": 3.4, "rev-vdW-DF2": 2.2, "RPBE": -1.0, "ωB97M-V": 2.3}, "spread_in_decades": 1.2}, {"celsius": 800, "log10_per_second": {"r²SCAN+rVV10": 2.5, "HSE06-D3(BJ)": 3.1, "rev-vdW-DF2": 2.2, "RPBE": -0.5, "ωB97M-V": 2.2}, "spread_in_decades": 0.9}, {"celsius": 1000, "log10_per_second": {"r²SCAN+rVV10": 2.4, "HSE06-D3(BJ)": 2.9, "rev-vdW-DF2": 2.1, "RPBE": -0.1, "ωB97M-V": 2.2}, "spread_in_decades": 0.8}]}, {"of": "From the path's start over the saddle. The molecule can desorb instead, so this doesn't rank gases by how readily they react.", "rates": [{"celsius": 400, "log10_per_second": {"r²SCAN+rVV10": 10.3, "HSE06-D3(BJ)": 10.1, "rev-vdW-DF2": 10.2, "RPBE": null, "ωB97M-V": 9.2}, "spread_in_decades": 1.1}, {"celsius": 600, "log10_per_second": {"r²SCAN+rVV10": 10.8, "HSE06-D3(BJ)": 10.6, "rev-vdW-DF2": 10.7, "RPBE": null, "ωB97M-V": 9.9}, "spread_in_decades": 0.9}, {"celsius": 800, "log10_per_second": {"r²SCAN+rVV10": 11.1, "HSE06-D3(BJ)": 11.0, "rev-vdW-DF2": 11.0, "RPBE": null, "ωB97M-V": 10.4}, "spread_in_decades": 0.7}, {"celsius": 1000, "log10_per_second": {"r²SCAN+rVV10": 11.3, "HSE06-D3(BJ)": 11.2, "rev-vdW-DF2": 11.2, "RPBE": null, "ωB97M-V": 10.7}, "spread_in_decades": 0.6}]}, {"of": "Backwards from the path's end over the saddle.", "rates": [{"celsius": 400, "log10_per_second": {"r²SCAN+rVV10": -2.8, "HSE06-D3(BJ)": -3.1, "rev-vdW-DF2": -1.3, "RPBE": -0.2, "ωB97M-V": -4.5}, "spread_in_decades": 3.2}, {"celsius": 600, "log10_per_second": {"r²SCAN+rVV10": 0.9, "HSE06-D3(BJ)": 0.6, "rev-vdW-DF2": 2.0, "RPBE": 2.9, "ωB97M-V": -0.5}, "spread_in_decades": 2.5}, {"celsius": 800, "log10_per_second": {"r²SCAN+rVV10": 3.2, "HSE06-D3(BJ)": 3.0, "rev-vdW-DF2": 4.1, "RPBE": 4.8, "ωB97M-V": 2.1}, "spread_in_decades": 2.0}, {"celsius": 1000, "log10_per_second": {"r²SCAN+rVV10": 4.8, "HSE06-D3(BJ)": 4.6, "rev-vdW-DF2": 5.6, "RPBE": 6.1, "ωB97M-V": 3.9}, "spread_in_decades": 1.7}]}]}, "notes": ["HSE06-D3(BJ)'s values are less sure, since the program warned of the surface before the step (dispersion reference change)."], "states": {"about": "All of these are r²SCAN+rVV10's, unless a key names another method. An atom's number is its place in the cell, and a bonded neighbour is any atom within about 1.3 times the sum of the covalent radii, which at a saddle can be a mere contact. Energies count from the surface before the step, with any arriving gas far away. An imaginary wavenumber is from DFT's curvature along a direction that the optimiser's model gave, so its size is a lower limit. Stiff vibrations are the harmonic ones above 1300 cm⁻¹, of the atoms around the reacting bonds alone. Bader's charges are left out where their basins were doubtful, and on a slab with covalent bonds between like atoms, where their signs can mislead. Löwdin's are on another scale, and are too positive by the electrons that their orbitals miss, as their mean shows. A slab's gap and edges are those of the whole thin slab at its k-points, surface states and underside included, so they aren't the material's own. Those points omit Γ, so they can overstate even the slab's gap, and serve only to compare states. Where a molecule has no bound empty level, its LUMO is a state of its box. The dipole is the whole cell's, and is positive where its positive end is on top.", "in_order": [{"state": "the surface before the step", "is": "a minimum", "bonded_neighbours_Å": {"Si11": "Si23 2.33, Si27 2.33, Ge12 2.40", "Ge12": "Si11 2.40, Si24 2.46, Si28 2.46"}, "loewdin_charges_e": {"Si11": 0.26, "Ge12": -0.19, "mean of all atoms": 0.04}, "gap_eV": {"r²SCAN+rVV10": 1.22, "HSE06-D3(BJ)": 1.63}, "band_edges_from_the_vacuum_eV": {"r²SCAN+rVV10": {"highest_filled": -5.27, "lowest_empty": -4.05}, "HSE06-D3(BJ)": {"highest_filled": -5.46, "lowest_empty": -3.83}}, "dipole_e_Å": 0.15}, {"state": "the arriving gas", "is": "a molecule of Ge₂H₆", "lengths_Å": {"Ge160–H161": 1.52}, "stiff_vibrations_per_cm": [2136, 2141, 2145, 2146, 2155, 2156], "bonded_neighbours_Å": {"Ge160": "H162 1.52, H163 1.52, H161 1.52, Ge159 2.40", "H161": "Ge160 1.52"}, "loewdin_charges_e": {"Ge160": 0.28, "H161": -0.04, "mean of all atoms": 0.04}, "homo_lumo_gap_eV": {"r²SCAN+rVV10": 6.99, "HSE06-D3(BJ)": 7.16}}, {"state": "the path's start", "is": "a minimum", "energy_eV": -0.55, "lengths_Å": {"Ge160–Ge12": 3.77, "H161–Si11": 1.76, "Ge160–H161": 1.62}, "stiff_vibrations_per_cm": [1691, 2113, 2135, 2171, 2176, 2189], "bonded_neighbours_Å": {"Si11": "H161 1.76, Si23 2.35, Si27 2.35, Ge12 2.47", "Ge12": "Si24 2.46, Si28 2.46, Si11 2.47", "Ge160": "H162 1.52, H163 1.53, H161 1.62, Ge159 2.40", "H161": "Ge160 1.62, Si11 1.76"}, "loewdin_charges_e": {"Si11": 0.24, "Ge12": -0.27, "Ge160": 0.38, "H161": -0.05, "mean of all atoms": 0.04}, "gap_eV": {"r²SCAN+rVV10": 1.63, "HSE06-D3(BJ)": 2.06}, "dipole_e_Å": 0.65}, {"state": "the saddle", "is": "a saddle", "energy_eV": -0.26, "lengths_Å": {"Ge160–Ge12": 2.99, "H161–Si11": 1.58, "Ge160–H161": 1.88}, "angles_deg": {"H161–Ge160–Ge12": 77, "Ge160–H161–Si11": 116}, "imaginary_wavenumber_per_cm": 143, "stiff_vibrations_per_cm": [1757, 2022, 2100, 2129, 2165, 2178], "bonded_neighbours_Å": {"Si11": "H161 1.58, Si23 2.34, Si27 2.35, Ge12 2.46, Ge160 2.94", "Ge12": "Si24 2.43, Si28 2.43, Si11 2.46, Ge160 2.99", "Ge160": "H162 1.53, H163 1.55, H161 1.88, Ge159 2.40, Ge12 2.99, Si11 2.94", "H161": "Si11 1.58, Ge160 1.88"}, "loewdin_charges_e": {"Si11": 0.21, "Ge12": -0.27, "Ge160": 0.39, "H161": -0.05, "mean of all atoms": 0.04}, "gap_eV": {"r²SCAN+rVV10": 1.45, "HSE06-D3(BJ)": 1.84}, "dipole_e_Å": 0.55}, {"state": "the path's end", "is": "a minimum", "energy_eV": -2.42, "lengths_Å": {"Ge160–Ge12": 2.43, "H161–Si11": 1.49, "Ge160–H161": 4.05}, "stiff_vibrations_per_cm": [2094, 2111, 2124, 2141, 2150, 2156], "bonded_neighbours_Å": {"Si11": "H161 1.49, Si23 2.35, Si27 2.35, Ge12 2.45", "Ge12": "Si24 2.40, Si28 2.40, Si11 2.45, Ge160 2.43", "Ge160": "H163 1.53, H162 1.53, Ge159 2.40, Ge12 2.43", "H161": "Si11 1.49"}, "loewdin_charges_e": {"Si11": 0.18, "Ge12": -0.07, "Ge160": 0.17, "H161": -0.05, "mean of all atoms": 0.04}, "gap_eV": {"r²SCAN+rVV10": 1.98, "HSE06-D3(BJ)": 2.43}, "dipole_e_Å": 0.24}]}, "structures": {"about": "Positions in Å of the reacting groups and the atoms that hold them, with the vacuum along +z. The slab is periodic in its plane, so two bonded atoms may be printed a cell apart. The minima and saddles are r²SCAN+rVV10's.", "the path's start": "Si11 8.65 7.69 14.71; Ge12 11.03 7.69 15.38; Si23 7.79 5.73 13.74; Si24 11.42 5.83 13.81; Si27 7.80 9.64 13.74; Si28 11.42 9.54 13.81; Ge159 9.40 9.01 18.69; Ge160 8.05 7.31 17.66; H161 7.68 7.85 16.18; H162 8.71 5.96 17.44; H163 6.63 7.13 18.20; H164 9.80 10.03 17.64; H165 8.54 9.68 19.77; H166 10.61 8.34 19.31", "the saddle": "Si11 8.55 7.68 14.79; Ge12 10.97 7.69 15.25; Si23 7.79 5.73 13.74; Si24 11.42 5.80 13.79; Si27 7.79 9.65 13.75; Si28 11.42 9.59 13.79; Ge159 10.56 8.88 18.75; Ge160 9.20 7.24 17.62; H161 7.98 7.69 16.26; H162 9.67 5.80 17.45; H163 7.82 7.15 18.31; H164 10.31 10.21 18.06; H165 10.14 8.97 20.22; H166 12.01 8.46 18.60", "the path's end": "Si11 8.37 7.68 14.99; Ge12 10.82 7.67 15.05; Si23 7.79 5.76 13.77; Si24 11.42 5.75 13.75; Si27 7.79 9.61 13.77; Si28 11.43 9.62 13.78; Ge159 13.21 9.41 17.71; Ge160 11.77 7.54 17.29; H161 7.83 7.68 16.38; H162 12.58 6.24 17.38; H163 10.66 7.46 18.33; H164 13.70 9.94 16.36; H165 12.46 10.53 18.42; H166 14.42 9.02 18.54"}, "run_times": ["relaxations with the learned potential PET-MAD and D3(BJ) (158 atoms): 25 s on 8 vCPUs (Intel Xeon).", "r²SCAN+rVV10 relaxation in our DFT code, with the learned potential PET-MAD choosing the steps, 5 runs (158 to 166 atoms): 40 to 121 s each on 16 vCPUs (AMD EPYC).", "r²SCAN+rVV10 single point in our DFT code, with a search for lower electronic states, 8 runs (158 to 166 atoms): 86 to 215 s each on 16 vCPUs (AMD EPYC).", "search for the step's paths with the learned potential PET-MAD and D3(BJ) (166 atoms): 1,646 s on 16 vCPUs (Intel Xeon).", "r²SCAN+rVV10 relaxation of a molecule in our DFT code, with the learned potential PET-MAD choosing the steps (8 atoms): 21 s on 8 vCPUs (AMD EPYC).", "r²SCAN+rVV10 single point of a molecule in our DFT code, with a search for lower electronic states (8 atoms): 20 s on 8 vCPUs (AMD EPYC).", "r²SCAN+rVV10 search for saddles and their ends in our DFT code, with the learned potential PET-MAD choosing the steps (166 atoms): 1,280 s on 16 vCPUs (AMD EPYC).", "rev-vdW-DF2 single point of a molecule in our DFT code, with a search for lower electronic states (8 atoms): 14 s on 8 vCPUs (AMD EPYC).", "RPBE single point of a molecule in our DFT code, with a search for lower electronic states (8 atoms): 6 s on 8 vCPUs (AMD EPYC).", "HSE06-D3(BJ) single point of a molecule in our DFT code, with a search for lower electronic states (8 atoms): 18 s on 8 vCPUs (AMD EPYC).", "ωB97M-V single point of a molecule in our DFT code, with a search for lower electronic states (8 atoms): 39 s on 8 vCPUs (AMD EPYC).", "rev-vdW-DF2 single point in our DFT code, with a search for lower electronic states (158 atoms): 63 s on 16 vCPUs (AMD EPYC).", "RPBE single point in our DFT code, with a search for lower electronic states (158 atoms): 65 s on 16 vCPUs (AMD EPYC).", "HSE06-D3(BJ) single point in our DFT code, with a search for lower electronic states (158 atoms): 22 s on one H200.", "ωB97M-V single point in our DFT code, with a search for lower electronic states (158 atoms): 79 s on one H200.", "rev-vdW-DF2 single points on 3 structures in our DFT code, with a search for lower electronic states (166 atoms): 228 s on 16 vCPUs (AMD EPYC).", "RPBE single points on 3 structures in our DFT code, with a search for lower electronic states (166 atoms): 210 s on 16 vCPUs (AMD EPYC).", "HSE06-D3(BJ) single points on 3 structures in our DFT code, with a search for lower electronic states (166 atoms): 60 s on one H200.", "ωB97M-V single points on 3 structures in our DFT code, with a search for lower electronic states (166 atoms): 228 s on one H200.", "r²SCAN+rVV10 force constants by finite differences in our DFT code, 4 runs (158 to 166 atoms): 364 to 1,673 s each on 16 vCPUs (AMD EPYC).", "r²SCAN+rVV10 force constants by finite differences in our DFT code (8 atoms): 106 s on 8 vCPUs (AMD EPYC)."]}